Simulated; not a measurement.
{"title": "Dissociative adsorption, on bare Cu(110): AlMe₃ monomer dissociates at its bond to Me", "sort": "dissociative adsorption", "process": "Steps of this sort occur in chemical vapour and atomic layer deposition. These molecules and this surface are one of many combinations that were calculated for comparison, and need not be a working process.", "equation": "AlMe₃ → AlMe₂* + Me*", "notation": "A star marks what is bound to the surface. Me is methyl. AlMe₃ arrives as a monomer. Such compounds can form dimers or chains, and the energies leave out what it takes to part those.", "surface": "bare Cu(110)", "molecules": ["AlMe₃, trimethylaluminium (TMA)"], "series": [{"series": "on several surfaces: AlMe₃ monomer dissociates at its bond to Me", "what_changes": "the surface", "here": "bare Cu(110)"}], "method": {"slab": "The slab was cut from the bulk crystal, with 6 atomic layers. The lowest 2 are held at the bulk's places. The cell has r²SCAN+rVV10's own lattice constants. For this record DFT relaxed all but the 24 held atoms of the slab's 72 (Cu₇₂), in a periodic cell of 10.07 by 10.68 Å at 90° (1.08 nm²) that is 22.5 Å high.", "dft": "Plane-wave PAW DFT in our DFT code, with a cutoff of 510 eV (around which the plane waves fade out), a 4×4 mesh of k-points shifted from Γ by 0.5 and 0.5 of a step, Gaussian smearing of 0.2 eV and a dipole correction. Each gas is one molecule in a box, at the same cutoff. Structures were converged on r²SCAN+rVV10's own forces, to 0.03 eV/Å unless a doubt says otherwise, by our optimiser, in which a learned potential only chooses the next point. Each energy is then a single point with a search for lower electronic states, magnetic ones included. The values in rev-vdW-DF2 and RPBE are such single points on r²SCAN+rVV10's structures, and not those methods' own minima or saddles. RPBE has no dispersion term, so can put a state that dispersion binds, as it does a large adsorbed molecule, far too high.", "search": "Paths were searched with the potential PET-MAD (PET-MAD-S 1.6, learned from r²SCAN without spin), with D3(BJ) added. From 16 choices of reacting atoms it relaxed 224 poses with the bonds half made, tried to climb from 32 of them to saddles, and drove the bonds from 20 other starts, and found 15 paths, repeats included. The choices were of these sorts: over one Cu atom; with the molecule's Al brought to a Cu atom bonded to seven Cu, and its C to a Cu atom bonded to seven Cu; with the molecule's Al brought to a Cu atom bonded to seven Cu, and its C to a Cu atom bonded to eleven Cu; with the molecule's Al brought to a Cu atom bonded to eleven Cu, and its C to a Cu atom bonded to seven Cu; with the molecule's Al brought to a Cu atom bonded to eleven Cu, and its C to a Cu atom bonded to eleven Cu. A second learned potential made 171 further searches for saddles and relaxed 200 poses of the adsorbed gas. 9 of the lowest paths were then tried in DFT. The record gives one that runs downhill from the gas if there is one, and otherwise the lowest, preferring those without side reactions. Each saddle has a negative curvature in DFT, and was followed down on both sides. A lower path, or another reaction altogether, may exist. Any barrier between the gas and the path's start wasn't searched for in DFT.", "zero_point_terms": "They are harmonic, from the vibrations of 15 atoms at and around the reacting bonds, with all the others held. Each is for r²SCAN+rVV10's own states, and needn't suit a method whose value is between others.", "warnings": "The optimiser's points go through the program's interface for dynamics, which can warn of a trajectory's energy whenever the search jumps to an unrelated structure. A real change of electronic state at a given structure shows against its single point, and is then listed as a doubt."}, "known_errors": ["This sort of step missed our check against measurements. Against 10 barriers from the gas to the dissociation of H₂, CH₄ and NH₃ on elemental metals, derived from experiments, r²SCAN+rVV10 was off by 0.34 eV on average (55% of their mean size), and too low in 9. Of 24 differences over 0.3 eV between those cases, r²SCAN+rVV10 had the right sign in 24, and was off by 0.26 eV (35%) on average. Most of the references are for a rigid face, where ours relaxes. That of H₂ on Ru is on the way in from the gas, where ours is a later saddle. No precursor was checked.", "In 97 random steps of this kind, searched with one potential, a second search with twice the tries found a path more than 0.1 eV lower, or one with no barrier, in 16, where barriers averaged 0.9 eV. Three slower ones hadn't ended, and neither search can find a mechanism that wasn't among its routes.", "On our structures, mostly of non-metals, VASP's single points repeated 133 of r²SCAN+rVV10's barriers to 0.008 eV on average (1% of their mean size), and 159 reaction energies to 0.012 eV (1%). A finer k-mesh moved such values by under 0.01 eV on average (under 1%), and by 0.17 eV at most.", "Energies are electronic ones, extrapolated to no smearing, with no zero-point, thermal or entropy terms and no spin–orbit coupling. They hold for this slab and coverage, and the slab's size wasn't varied for this case."], "reacting_bonds": {"site_and_mechanism": "with the molecule's Al brought to a Cu atom bonded to seven Cu, and its C to a Cu atom bonded to seven Cu", "bonds_to_break": ["Al73–C74"], "pairs_that_the_search_drew_together": ["Al73–Cu67", "C74–Cu70"]}, "outcome": "One saddle was found on the path.", "values": [{"quantity": "barrier", "definition": "The energy of the saddle less that of the path's start.", "eV": {"r²SCAN+rVV10": 0.11, "rev-vdW-DF2": 0.1, "RPBE": 0.08}, "agreement": "The slab's 2 methods with dispersion span 0.01 eV, or 9% of r²SCAN+rVV10's value.", "zero_point_term_to_add_eV": {"r²SCAN+rVV10": -0.01}}, {"quantity": "saddle's energy from the gas", "definition": "The energy of the saddle less that of the reactants apart. It's negative where the saddle lies below the gas's level.", "eV": {"r²SCAN+rVV10": -1.77, "rev-vdW-DF2": -1.18, "RPBE": 0.09}, "agreement": "The slab's 2 methods with dispersion agree on the sign, and span 0.59 eV, or 33% of r²SCAN+rVV10's value. RPBE, without dispersion, has the opposite sign to r²SCAN+rVV10.", "zero_point_term_to_add_eV": {"r²SCAN+rVV10": 0.01}}, {"quantity": "reverse barrier", "definition": "The energy of the saddle less that of the path's end.", "eV": {"r²SCAN+rVV10": 0.03, "rev-vdW-DF2": 0.05, "RPBE": 0.08}, "agreement": "The slab's 2 methods with dispersion span 0.02 eV.", "zero_point_term_to_add_eV": {"r²SCAN+rVV10": 0.01}}, {"quantity": "adsorption energy", "definition": "The energy of the path's start less that of the reactants apart. It's negative where the gas binds, before it reacts. Only places near the reacting sites were searched.", "eV": {"r²SCAN+rVV10": -1.88, "rev-vdW-DF2": -1.28, "RPBE": 0.01}, "agreement": "The slab's 2 methods with dispersion agree on the sign, and span 0.60 eV, or 32% of r²SCAN+rVV10's value.", "zero_point_term_to_add_eV": {"r²SCAN+rVV10": 0.02}}, {"quantity": "reaction energy", "definition": "The energy of the path's end less that of the reactants apart. It's negative where the step releases energy. The product is the minimum in which this path ends, and may not be the lowest.", "eV": {"r²SCAN+rVV10": -1.8, "rev-vdW-DF2": -1.22, "RPBE": 0.01}, "agreement": "The slab's 2 methods with dispersion agree on the sign, and span 0.58 eV, or 32% of r²SCAN+rVV10's value.", "zero_point_term_to_add_eV": {"r²SCAN+rVV10": 0.0}}], "rate_constants": {"about": "log₁₀ of rates in s⁻¹ over one saddle at one site, by harmonic transition-state theory. Each takes its method's energies, and r²SCAN+rVV10's quantum vibrations of the atoms that the zero-point terms cover, with those under 50 cm⁻¹ raised to that. The spread is that of the methods with dispersion. It isn't the whole error, since tunnelling, other paths, anharmonic motion and the other atoms' entropy are left out. None is given where a barrier is too low for the theory, or from a molecule that the method binds by under 3kT. They haven't been checked against measurements, and aren't rates of growth or etching.", "tables": [{"of": "From the path's start over the saddle. The molecule can desorb instead, so this doesn't rank gases by how readily they react.", "rates": [{"celsius": 100, "log10_per_second": {"r²SCAN+rVV10": 11.2, "rev-vdW-DF2": 11.4, "RPBE": null}, "spread_in_decades": 0.2}, {"celsius": 200, "log10_per_second": {"r²SCAN+rVV10": 11.6, "rev-vdW-DF2": 11.6, "RPBE": null}, "spread_in_decades": 0.0}, {"celsius": 300, "log10_per_second": {"r²SCAN+rVV10": 11.8, "rev-vdW-DF2": 11.8, "RPBE": null}, "spread_in_decades": 0.0}, {"celsius": 400, "log10_per_second": {"r²SCAN+rVV10": 11.9, "rev-vdW-DF2": 12.0, "RPBE": null}, "spread_in_decades": 0.1}]}, {"of": "Backwards from the path's end over the saddle.", "rates": [{"celsius": 100, "log10_per_second": {"r²SCAN+rVV10": 11.8, "rev-vdW-DF2": 11.5, "RPBE": 11.1}, "spread_in_decades": 0.3}, {"celsius": 200, "log10_per_second": {"r²SCAN+rVV10": 11.9, "rev-vdW-DF2": 11.7, "RPBE": 11.3}, "spread_in_decades": 0.2}, {"celsius": 300, "log10_per_second": {"r²SCAN+rVV10": 11.9, "rev-vdW-DF2": 11.8, "RPBE": 11.5}, "spread_in_decades": 0.1}, {"celsius": 400, "log10_per_second": {"r²SCAN+rVV10": 12.0, "rev-vdW-DF2": 11.8, "RPBE": 11.6}, "spread_in_decades": 0.2}]}]}, "notes": ["A separate search over sites and conformers found no product of this equation alone that lies more than 0.05 eV below this path's."], "states": {"about": "All of these are r²SCAN+rVV10's, unless a key names another method. An atom's number is its place in the cell, and a bonded neighbour is any atom within about 1.3 times the sum of the covalent radii, which at a saddle can be a mere contact. Energies count from the surface before the step, with any arriving gas far away. An imaginary wavenumber is from DFT's curvature along a direction that the optimiser's model gave, so its size is a lower limit. Where a molecule has no bound empty level, its LUMO is a state of its box. A d band's centre is taken from 10 eV below the Fermi level to 5 eV above. The dipole is the whole cell's, and is positive where its positive end is on top.", "in_order": [{"state": "the surface before the step", "is": "a minimum", "bonded_neighbours_Å": {"Cu67": "Cu47 2.45, Cu59 2.46, Cu58 2.46, Cu56 2.46, Cu55 2.46, Cu70 2.52, Cu64 2.52", "Cu70": "Cu38 2.45, Cu49 2.46, Cu58 2.46, Cu50 2.46, Cu59 2.46, Cu67 2.52, Cu61 2.52"}, "bader_charges_e": {"Cu67": 0.0, "Cu70": 0.0}, "work_function_eV": 4.54, "d_band_centres_from_the_fermi_level_eV": {"Cu67": -2.46, "Cu70": -2.46}, "dipole_e_Å": -0.02}, {"state": "the arriving gas", "is": "a molecule of AlC₃H₉", "lengths_Å": {"Al73–C74": 1.95}, "bonded_neighbours_Å": {"Al73": "C74 1.95, C78 1.95, C82 1.95", "C74": "H77 1.09, H76 1.09, H75 1.10, Al73 1.95"}, "bader_charges_e": {"Al73": 2.35, "C74": -0.75}, "homo_lumo_gap_eV": {"r²SCAN+rVV10": 5.74}}, {"state": "the path's start", "is": "a minimum", "energy_eV": -1.88, "lengths_Å": {"Al73–C74": 2.13, "Al73–Cu67": 2.67, "C74–Cu70": 2.12}, "bonded_neighbours_Å": {"Cu67": "Cu59 2.47, Cu47 2.48, Cu55 2.48, Cu56 2.49, Cu58 2.51, Cu64 2.51, Cu70 2.59, Al73 2.67", "Cu70": "C74 2.12, Al73 2.42, Cu49 2.46, Cu38 2.48, Cu58 2.48, Cu61 2.51, Cu50 2.53, Cu59 2.55, Cu67 2.59", "Al73": "C78 2.00, C82 2.05, C74 2.13, Cu70 2.42, Cu71 2.55, Cu59 2.63, Cu67 2.67, Cu68 2.94", "C74": "H76 1.09, H77 1.10, H75 1.10, Cu70 2.12, Al73 2.13"}, "bader_charges_e": {"Cu67": 0.07, "Cu70": -0.02, "Al73": 2.28, "C74": -0.65, "sum over the atoms from the gas": 0.23}, "work_function_eV": 4.04, "dipole_e_Å": 0.24, "other_bonds_since_the_reactants": "Cu59–Al73, Cu68–Al73, Cu70–Al73, Cu71–Al73 and Cu71–C82 formed"}, {"state": "the saddle", "is": "a saddle", "energy_eV": -1.77, "lengths_Å": {"Al73–C74": 2.69, "Al73–Cu67": 2.65, "C74–Cu70": 2.02}, "imaginary_wavenumber_per_cm": 91, "bonded_neighbours_Å": {"Cu67": "Cu59 2.47, Cu55 2.48, Cu47 2.48, Cu58 2.49, Cu56 2.49, Cu64 2.54, Cu70 2.58, Al73 2.65", "Cu70": "C74 2.02, Cu61 2.42, Cu49 2.47, Cu38 2.48, Cu58 2.49, Cu50 2.51, Cu59 2.54, Cu67 2.58, Al73 2.44", "Al73": "C78 1.99, C82 2.05, Cu70 2.44, Cu71 2.49, Cu59 2.53, Cu67 2.65, Cu68 2.80", "C74": "H77 1.09, H75 1.10, H76 1.12, Cu70 2.02, Cu61 2.33"}, "bader_charges_e": {"Cu67": 0.04, "Cu70": -0.09, "Al73": 2.17, "C74": -0.38, "sum over the atoms from the gas": 0.34}, "work_function_eV": 4.08, "dipole_e_Å": 0.23, "other_bonds_since_the_reactants": "Cu59–Al73, Cu61–C74, Cu68–Al73, Cu70–Al73, Cu71–Al73 and Cu71–C82 formed"}, {"state": "the path's end", "is": "a minimum", "energy_eV": -1.8, "lengths_Å": {"Al73–C74": 3.19, "Al73–Cu67": 2.61, "C74–Cu70": 2.05}, "bonded_neighbours_Å": {"Cu67": "Cu58 2.46, Cu55 2.47, Cu59 2.47, Cu47 2.48, Cu56 2.50, Cu64 2.54, Cu70 2.58, Al73 2.61", "Cu70": "C74 2.05, Cu61 2.41, Cu49 2.50, Cu50 2.50, Cu38 2.52, Cu58 2.53, Cu59 2.54, Cu67 2.58, Al73 2.59", "Al73": "C78 1.98, C82 2.04, Cu71 2.49, Cu59 2.49, Cu70 2.59, Cu67 2.61, Cu68 2.61", "C74": "H75 1.09, H77 1.09, H76 1.12, Cu70 2.05, Cu61 2.14"}, "bader_charges_e": {"Cu67": 0.01, "Cu70": 0.01, "Al73": 2.1, "C74": -0.37, "sum over the atoms from the gas": 0.32}, "work_function_eV": 4.13, "dipole_e_Å": 0.2, "other_bonds_since_the_reactants": "Cu59–Al73, Cu61–C74, Cu68–Al73, Cu70–Al73, Cu71–Al73 and Cu71–C82 formed"}]}, "structures": {"about": "Positions in Å of the reacting groups and the atoms that hold them, with the vacuum along +z. The slab is periodic in its plane, so two bonded atoms may be printed a cell apart. The minima and saddles are r²SCAN+rVV10's.", "the path's start": "Cu38 5.04 -0.01 9.80; Cu47 2.52 0.00 9.79; Cu49 6.31 -1.80 11.04; Cu50 6.30 1.79 11.06; Cu55 1.27 -1.78 11.08; Cu56 1.24 1.78 11.04; Cu58 3.77 -1.77 11.07; Cu59 3.78 1.77 11.09; Cu61 7.59 -0.01 12.18; Cu64 -0.01 -0.01 12.19; Cu67 2.50 0.02 12.27; Cu68 2.49 3.57 12.17; Cu70 5.09 -0.05 12.28; Cu71 5.01 3.57 12.32; Al73 4.09 1.63 13.69; C74 5.50 0.18 14.35; H75 4.99 0.36 15.31; H76 6.52 0.57 14.47; H77 5.54 -0.91 14.30; C78 2.38 1.12 14.61; H79 2.62 0.87 15.65; H80 1.80 0.24 14.25; H81 1.67 1.95 14.60; C82 4.84 3.34 14.54; H83 5.62 2.95 15.20; H84 5.27 4.28 14.14; H85 3.99 3.68 15.14", "the saddle": "Cu38 5.04 -0.01 9.78; Cu47 2.52 0.00 9.79; Cu49 6.31 -1.81 11.02; Cu50 6.30 1.81 11.05; Cu55 1.26 -1.77 11.08; Cu56 1.25 1.77 11.07; Cu58 3.78 -1.78 11.06; Cu59 3.78 1.77 11.08; Cu61 7.53 0.00 12.28; Cu64 -0.02 -0.01 12.21; Cu67 2.53 0.00 12.26; Cu68 2.50 3.56 12.18; Cu70 5.11 -0.05 12.26; Cu71 5.03 3.60 12.31; Al73 4.05 1.71 13.59; C74 6.03 -0.06 14.06; H75 5.86 0.74 14.80; H76 7.14 -0.17 14.13; H77 5.63 -0.99 14.47; C78 2.81 0.79 14.84; H79 3.37 0.40 15.70; H80 2.22 -0.06 14.46; H81 2.07 1.52 15.21; C82 4.92 3.30 14.54; H83 5.72 2.89 15.16; H84 5.34 4.25 14.15; H85 4.10 3.62 15.19", "the path's end": "Cu38 5.04 0.00 9.79; Cu47 2.52 -0.01 9.78; Cu49 6.30 -1.81 11.03; Cu50 6.30 1.80 11.07; Cu55 1.26 -1.78 11.07; Cu56 1.25 1.77 11.09; Cu58 3.79 -1.77 11.06; Cu59 3.78 1.76 11.09; Cu61 7.52 -0.01 12.29; Cu64 -0.01 -0.02 12.20; Cu67 2.53 -0.02 12.26; Cu68 2.48 3.58 12.17; Cu70 5.11 -0.02 12.30; Cu71 5.02 3.60 12.32; Al73 3.81 1.83 13.58; C74 6.25 -0.18 14.01; H75 6.11 0.68 14.66; H76 7.31 -0.48 14.16; H77 5.69 -1.04 14.40; C78 2.82 0.75 14.92; H79 3.52 0.37 15.67; H80 2.25 -0.12 14.55; H81 2.10 1.41 15.41; C82 4.86 3.28 14.56; H83 5.59 2.74 15.18; H84 5.39 4.18 14.20; H85 4.08 3.68 15.22"}, "run_times": ["search for the step's paths with the learned potential PET-MAD and D3(BJ) (85 atoms): 4,218 s on 16 vCPUs (AMD EPYC).", "first guesses at the step's saddles with the learned potential PET-MAD and D3(BJ) (85 atoms): 347 s on 16 vCPUs (Intel Xeon).", "searches for saddles and their ends with a learned potential, and not DFT, 3 runs (85 atoms): 19 to 178 s each on one shared H100.", "turning groups about their bonds, with no energies: 2 s on 4 vCPUs (Intel Xeon).", "relaxations with a learned potential, and not DFT, 2 runs (85 atoms): 24 to 37 s each on one shared H100.", "checks of the proposed structures with the learned potential PET-MAD and D3(BJ), 2 runs (85 atoms): 21 to 210 s each on 8 vCPUs (AMD EPYC).", "r²SCAN+rVV10 relaxation in our DFT code, with the learned potential PET-MAD choosing the steps, 8 runs (72 to 85 atoms): 203 to 496 s each on 16 vCPUs (AMD EPYC, Intel Xeon).", "r²SCAN+rVV10 single point in our DFT code, with a search for lower electronic states, 11 runs (72 to 85 atoms): 551 to 1,182 s each on 16 vCPUs (AMD EPYC, AMD EPYC 9755, Intel Xeon, Intel Xeon 6975P-C).", "r²SCAN+rVV10 relaxation of a molecule in our DFT code, with the learned potential PET-MAD choosing the steps (13 atoms): 20 s on 8 vCPUs (AMD EPYC).", "r²SCAN+rVV10 single point of a molecule in our DFT code, with a search for lower electronic states (13 atoms): 33 s on 8 vCPUs (AMD EPYC).", "r²SCAN+rVV10 search for saddles and their ends in our DFT code, with the learned potential PET-MAD choosing the steps (85 atoms): 7,949 s on 16 vCPUs (Intel Xeon).", "search for the lowest product with the learned potential PET-MAD and D3(BJ) (85 atoms): 341 s on 16 vCPUs (Intel Xeon).", "rev-vdW-DF2 single point of a molecule in our DFT code, with a search for lower electronic states (13 atoms): 16 s on 8 vCPUs (AMD EPYC).", "RPBE single point of a molecule in our DFT code, with a search for lower electronic states (13 atoms): 9 s on 8 vCPUs (AMD EPYC).", "rev-vdW-DF2 single point in our DFT code, with a search for lower electronic states (72 atoms): 298 s on 16 vCPUs (AMD EPYC).", "RPBE single point in our DFT code, with a search for lower electronic states (72 atoms): 253 s on 16 vCPUs (AMD EPYC).", "rev-vdW-DF2 single points on 3 structures in our DFT code, with a search for lower electronic states (85 atoms): 1,298 s on 16 vCPUs (Intel Xeon).", "RPBE single points on 3 structures in our DFT code, with a search for lower electronic states (85 atoms): 1,339 s on 16 vCPUs (Intel Xeon).", "r²SCAN+rVV10 force constants by finite differences in our DFT code, 4 runs (72 to 85 atoms): 345 to 4,547 s each on 16 vCPUs (AMD EPYC).", "r²SCAN+rVV10 force constants by finite differences in our DFT code (13 atoms): 259 s on 8 vCPUs (AMD EPYC)."]}